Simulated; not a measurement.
{"formula": "BaMoO3", "space_group": "Pm-3m", "property": "phonon-limited electrical resistivity", "method": {"name": "An attempt at harmonic phonons and their coupling to the electrons by linear response in r²SCAN, without spin–orbit coupling, and then at the Boltzmann equation, whose result our own script scales to the converged plasma energy", "program": "dft", "known_error": "In our tests it gave 0.35 to 1.6 times the measured resistivities of 37 compounds, and typically 0.85 times."}, "notes": ["The remaining notes are on the crystal's structure and ground state.", "Without a U, r²SCAN can turn an insulating oxide or halide with moments into a metal.", "r²SCAN can give a metal moments that are too large, or that the real one lacks, and can choose the wrong order."], "caution": "Some of these results are doubtful; see the notes after them.", "structure": {"cell": {"a": 4.054}, "sites": [["Ba", "1a", 0, 0, 0], ["Mo", "1b", 0.5, 0.5, 0.5], ["O", "3c", 0, 0.5, 0.5]], "relaxed_in": "r²SCAN", "starting_structure": "a calculated one from the Materials Project"}, "values": {"resistivity_300K_microohm_cm": null}, "ground_state": {"method": "r²SCAN", "program": "dft", "energy_above_hull_meV_per_atom": 0, "magnetic_order": "antiferromagnetic"}, "notes_on_the_results": {"notes": ["No value is given. The ground state has moments, which a run in PBEsol didn't keep, and this calculation is of the crystal without them.", "The run's numbers follow all the same. They may be far off.", "The DFT code relaxed the crystal again in r²SCAN, where its volume is 1.1% smaller. Linear response gave its harmonic phonons and their coupling to the electrons, on a mesh that stands for a supercell 12 Å wide. The electrons' smearing of 0.4 eV, with which the phonons were calculated, can hide a weak charge-density wave.", "By the Boltzmann equation, phonons give a perfect crystal 11.3 μΩ cm at 300 K.", "Carriers, in r²SCAN: a plasma energy of 5.40 eV, 0.38 states per eV per atom at the Fermi level, and a root mean square speed of 0.62 × 10⁶ m/s.", "Scattering: λ = 0.27, and λ_tr = 0.35 with each collision counted by how much it turns the current. Half of λ_tr comes from phonons under 32.5 meV. The lifetime, by Drude's formula, is 14.8 fs.", "In μΩ cm, the resistivity is 1207 λ_tr over the square of the plasma energy in eV, times 0.81 for how fully 300 K excites the phonons, and times 0.97 for the rest: the current favours the states that scatter least, and the bands change within kT of the Fermi level. With only the temperature and the phonons' excitation changed, as in Ziman's formula, it rises by 0.458% per K at 300 K, and falls to 0.93 μΩ cm at 77 K, where that formula errs high. Half of the resistivity at 77 K comes from phonons under 13.1 meV.", "The mean free path, weighted by the current, is 9.51 nm. A square wire 8 nm wide along an edge of the cubic cell would have 18.8 μΩ cm, if its walls scatter every electron diffusely. Wires in other directions may differ: in our two tests on cubic metals, they gave up to 7% more in NiAl, and about twice as much in ReO₃.", "By Drude's formula, the resistivity is scaled from the plasma energy on the Fermi surface's mesh to the converged one. The mean free path isn't scaled, and its change with the mesh isn't given. With an eighth of the points on the mesh for the Fermi surface, the resistivity comes out 3% lower, and the wire's differs by 5%. The full mesh's density of states is within 3% of the converged one. The phonons' own mesh wasn't refined. The phonons were calculated directly at none of the wavevectors that would double the primitive cell, so an instability there could be missed.", "The remaining notes are on the crystal's structure and ground state.", "In its magnetic order, a distortion strains the crystal by up to 1.0%, which is averaged out in the structure that is given."]}, "run_times": {"this_property": ["r²SCAN single point, 2 runs (5 atoms): 4 s (128 k-points) and 6 s (1,372 k-points) on 4 vCPUs (AMD EPYC).", "r²SCAN relaxation (5 atoms, 9×9×9 k-mesh, 4 steps): 7 s on 4 vCPUs (AMD EPYC).", "r²SCAN DFPT electron–phonon coupling with its ground state, Boltzmann resistivity and Eliashberg equations (5 atoms, 9×9×9 k-mesh, 3×3×3 q-mesh, 24×24×24 fine k- and q-mesh): 13 min on 16 vCPUs (AMD EPYC).", "Together these used 3.5 vCPU-hours."]}}